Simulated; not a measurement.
{"material": "amorphous As₁₃Se₇₂Te₁₅", "family": "selector and phase-change alloys", "design": {"base": "Se", "second": "As", "second_percent": 13, "third": "Te", "third_percent": 15, "fourth": null, "fourth_percent": 0}, "nominal_atomic_percent": {"As": 13.0, "Se": 72.0, "Te": 15.0}, "method": "One cell of this glass. A learned potential (a NEP) made a melt of about 100 atoms at 1400 K. The DFT code then cooled it on r²SCAN+rVV10's own forces, from 1200 to 300 K at 14 K/ps under 0.3 GPa, at Γ, with large-core PAW datasets, a cutoff of 300 eV, a smearing of 0.15 eV, steps of 10 fs and a loose convergence of the electrons. It then relaxed the atoms and the volume at 0 K, with its usual datasets. One cell's values scatter about the glass's. The load was chosen to bring six trial glasses near their measured densities when a learned potential cooled them. So fast a quench leaves more disorder than a real glass has, and the composition may really crystallise or unmix. The DFT code calculated the cells in r²SCAN+rVV10 at Γ, without spin. A cell counts as relaxed if no force is over 0.15 eV/Å. A learned potential proposes how the ions follow a strain or a field, and directions in which it slides are pinned. That can leave one cell's modulus a fifth too high. The moduli are Voigt's averages, an upper bound. Neighbours are counted within 0.4 Å of the sum of their covalent radii but not across four-membered rings, and their means are over the atoms. The mean bond length averages each kind of bond's median. The formation energy is from the elements' crystals, in the same build and at the same cutoff but on their own k-meshes, with no correction. The electrons' responses are plain r²SCAN's. ε∞ and the Born charges are by perturbation theory, on a shifted 2×2×2 mesh. The spectrum is the DFT code's, of independent electrons on a 2×2×2 mesh, with the empty bands raised by HSE06's shift. Tauc's line is fitted where α is 100,000 to 400,000 per cm. The index is at 1550 nm, from that spectrum alone. The index leaves out the defects' absorption, below the Tauc gap or under 0.25 eV in r²SCAN. From that cut up to the foot of the range of Tauc's fit, or to 0.2 eV above the cut if that is higher, ε₂ is capped by a curve of Tauc's form, (1 − cut/E)², which is scaled to meet the spectrum there, so that ε₂ falls to zero with no step. That shape is a choice. The cut, and the share of ε₂ that the cap keeps, are the whole glass's. A nearly gapless cell's index can be a fifth from the others'. In plain r²SCAN this cell's gap is 1.17 eV at Γ, but 1.08 eV on the spectrum's mesh, so a gap at Γ overstates its band gap.", "check_against_measurements": "None of these values has been checked against measurements.", "atoms_in_the_cell": {"As": 12, "Se": 70, "Te": 15}, "density_g_per_cm3": 4.532, "youngs_modulus_gpa": null, "mean_coordination": 2.165, "mean_bond_length_angstrom": 2.443, "formation_energy_ev_per_atom": 0.042, "static_dielectric_constant": 11.246, "refractive_index": 2.88, "tauc_gap_ev": null, "bulk_modulus_gpa": null, "shear_modulus_gpa": null, "electronic_dielectric_constant": 8.373, "hse06_gap_between_levels_at_gamma_ev": 1.625, "failures": [], "structure_relaxed_by_dft": {"cubic_cell_side_angstrom": 14.512, "positions_angstrom": {"As": [[9.407, 12.38, 6.993], [1.203, 12.916, 7.544], [14.001, 7.955, 2.177], [8.617, 10.729, 3.672], [10.796, 14.329, 10.801], [11.225, 1.202, 6.505], [3.865, 14.509, 2.253], [4.885, 1.224, 11.3], [14.414, 10.776, 4.514], [13.342, 12.936, 2.058], [3.006, 8.454, 12.852], [7.95, 6.843, 10.744]], "Se": [[8.924, 1.58, 7.02], [4.798, 1.662, 3.692], [12.269, 7.842, 13.274], [7.701, 9.608, 8.397], [0.544, 2.262, 6.404], [6.486, 11.447, 9.33], [7.124, 4.662, 7.249], [10.924, 0.266, 13.294], [1.231, 5.921, 4.578], [12.122, 4.445, 1.597], [11.976, 6.623, 2.37], [5.326, 12.431, 12.915], [11.371, 13.562, 7.673], [12.09, 5.419, 12.786], [12.351, 5.636, 6.704], [9.504, 2.12, 13.471], [8.445, 14.3, 10.433], [7.214, 10.73, 0.369], [8.337, 5.42, 12.663], [11.531, 8.695, 9.69], [14.294, 8.219, 14.245], [11.981, 3.228, 3.706], [13.951, 0.643, 11.381], [9.23, 8.576, 4.537], [4.992, 8.842, 11.503], [8.67, 1.728, 2.502], [12.789, 7.88, 6.194], [9.745, 5.953, 9.402], [3.545, 11.938, 14.433], [1.004, 5.924, 11.071], [12.19, 2.46, 8.34], [5.766, 1.419, 9.033], [4.705, 4.698, 12.444], [8.051, 14.196, 5.986], [3.734, 8.553, 0.614], [7.907, 12.077, 11.089], [1.628, 11.888, 9.759], [2.054, 7.948, 5.669], [0.312, 13.817, 13.092], [6.021, 13.547, 2.012], [10.463, 11.631, 4.935], [3.42, 1.268, 0.191], [11.43, 11.112, 14.169], [9.503, 7.514, 0.818], [11.086, 9.018, 7.394], [6.717, 11.312, 5.156], [3.566, 10.939, 3.657], [2.842, 2.503, 11.038], [8.396, 5.944, 2.08], [1.256, 10.759, 6.482], [3.848, 8.503, 9.493], [4.196, 13.46, 11.119], [6.261, 9.443, 6.526], [11.898, 0.31, 1.95], [12.63, 10.641, 10.39], [1.252, 6.391, 2.266], [3.278, 3.468, 3.753], [9.069, 8.761, 11.782], [5.186, 6.732, 1.026], [9.92, 14.507, 3.377], [8.729, 6.431, 7.343], [3.455, 13.393, 6.787], [11.879, 10.952, 1.962], [13.779, 13.092, 4.425], [3.864, 6.151, 9.115], [1.512, 10.745, 2.599], [7.442, 7.239, 3.863], [6.823, 3.723, 12.072], [14.42, 5.512, 9.038], [2.122, 10.729, 13.024]], "Te": [[14.409, 4.529, 12.898], [0.773, 2.851, 3.937], [4.973, 5.871, 6.835], [3.795, 1.335, 7.477], [0.484, 9.669, 10.011], [1.637, 4.355, 7.519], [4.182, 4.464, 0.43], [10.547, 4.684, 5.185], [9.316, 12.632, 14.224], [10.587, 2.4, 10.345], [4.068, 8.504, 4.218], [7.442, 0.788, 0.419], [0.906, 0.999, 0.38], [1.354, 0.976, 9.65], [7.478, 8.487, 13.853]]}}, "notes_on_the_results": {"why_null": "Values of tauc_gap_ev that aren't known to be sound are left out. Values of youngs_modulus_gpa, bulk_modulus_gpa and shear_modulus_gpa that aren't known to be sound are left out."}, "run_times": ["melt and quench on a learned NEP in LAMMPS, and an anneal on PET-MAD-S 1.6, of which only 4 hot melts are used here, 6 runs (97 to 103 atoms): 1,239 to 1,748 s each on 4 vCPUs (AMD EPYC).", "r²SCAN+rVV10 dynamics in the DFT code, for one of a quench's four stages, 16 runs (97 to 103 atoms): 175 to 389 s each on one H100.", "r²SCAN+rVV10 relaxation, 4 runs (97 to 103 atoms): 262 to 370 s each on 8 vCPUs (AMD EPYC, Intel Xeon).", "r²SCAN optical spectrum and HSE06 levels in the DFT code, 4 runs (97 to 103 atoms): 133 to 164 s each on 16 vCPUs (AMD EPYC).", "r²SCAN+rVV10 elastic constants in the DFT code, with the ions' moves proposed by the learned potential PET-MAD-S 1.6, 4 runs (97 to 103 atoms): 164 to 351 s each on 16 vCPUs (AMD EPYC).", "r²SCAN response to a field in the DFT code, 4 runs (97 to 103 atoms): 21 to 29 s each on one H100.", "r²SCAN+rVV10 force constants in the DFT code, along moves proposed by the learned potential PET-MAD-S 1.6, 4 runs (97 to 103 atoms): 142 to 310 s each on 16 vCPUs (AMD EPYC, Intel Xeon)."]}